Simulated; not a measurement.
{"formula": "NbSe2", "space_group": "P-6m2", "property": "one free layer's structure and bands, and the energy to peel it off the crystal", "of": {"layer": "kind 1 of 3"}, "method": {"name": "r²SCAN+rVV10, with HSE06 for the gap that is marked so", "program": "dft", "known_error": "Layers with moments or a Hubbard U are all but untested against measurement, and in our tests of r²SCAN+rVV10 on others its exfoliation energies lay within the wide scatter of measurements for three crystals and 35% under the one measurement for a fourth, the gaps of 11 monolayers were on average a fifth narrower than tunnelling spectra give on a substrate (which itself narrows them), and the ionisation energies of three dichalcogenides were within 0.15 eV of the usual values on a substrate, so that with the narrow gaps their affinities came out 0.4 to 0.6 eV too large, while wide-gap BN's ionisation energy was 1.5 eV too small. Those tests were all without HSE06."}, "notes": ["Those differ slightly, which adds to the error of any difference between the runs, and can by itself fail a check.", "The layer's values leave out spin–orbit coupling.", "The free layer keeps the order of spins that it has within the crystal, and no other was tried.", "The crystal has layers of more than one kind, which stay unlike when they are free, so the energies and the spacing are their means.", "The shortest contact between the crystal's layers is Se–Se.", "The layer was relaxed with about 14 Å of vacuum between its images, keeping its symmetry, and wasn't tested for distortions or unstable vibrations. Its cell is converged to about 0.3% by its stress, with any steps made between relaxations in fixed cells.", "The space group and the ground state are the bulk crystal's, as are the sizes of the errors in the later notes, though their warnings about the method hold for the layer too.", "The remaining notes are on the crystal's structure and ground state.", "r²SCAN+rVV10 can give a metal moments that are too large, or that the real one lacks, and can choose the wrong order."], "caution": "Some of these results are doubtful; see the notes after them.", "values": {"exfoliation_energy_meV_per_Å2": 23.7, "exfoliation_energy_meV_per_atom": 83, "exfoliation_energy_from_a_better_stacking_meV_per_Å2": 24.2, "layer_band_gap_eV": 0.09, "layer_gap_is_direct": false, "layer_least_direct_gap_within_one_spin_eV": 1.24, "layer_valence_top_at": "Γ", "layer_conduction_bottom_at": "a point 0.7 of the way from Γ to M", "layer_band_gap_hse06_eV": 0.5, "layer_ionisation_energy_eV": 5.61, "layer_electron_affinity_eV": 5.52, "layer_magnetic_order": "ferromagnetic", "layer_net_moment_μB_per_formula_unit": 1.0, "layer_thickness_between_outermost_nuclei_Å": 3.35, "layer_strain_when_freed_percent": -0.2, "layer_spacing_in_the_crystal_Å": 6.36, "shortest_contact_between_layers_Å": 3.6}, "structure": {"free_layer": {"layer_group_in_its_standard_setting": "p-6m2", "cell": {"a": 3.472, "b": 3.472, "gamma": 120.0}, "columns": ["element", "x", "y", "height_Å", "moment_within_its_sphere_μB"], "atoms": [["Nb", 0.6667, 0.3333, 0.0, 0.61], ["Se", 0.0, 0.0, -1.673, 0.0], ["Se", 0.0, 0.0, 1.673, 0.0]], "relaxed_in": "r²SCAN+rVV10"}, "bulk_crystal": {"cell": {"a": 3.481, "c": 25.451}, "sites": [["Nb", "1a", 0, 0, 0], ["Nb", "1d", "1/3", "2/3", 0.5], ["Nb", "2g", 0, 0, 0.2474], ["Se", "2g", 0, 0, 0.4346], ["Se", "2h", "1/3", "2/3", 0.1827], ["Se", "2i", "2/3", "1/3", 0.0653], ["Se", "2i", "2/3", "1/3", 0.3123]], "relaxed_in": "r²SCAN+rVV10", "starting_structure": "a calculated one from the Materials Project"}}, "ground_state": {"method": "r²SCAN+rVV10", "program": "dft", "energy_above_hull_meV_per_atom": 24, "magnetic_order": "ferromagnetic", "kind_of_order_is_decided_in_this_method": false}, "notes_on_the_results": {"notes": ["By an estimate from runs of rigid layers, the crystal would gain 0.5 meV/Å² by sliding its layers to another stacking.", "The edges of the layer's gap belong to opposite spins.", "Where the edges lie is less sure than the gap, since other valleys may come close.", "In HSE06, by the DFT code, at the same positions and without spin–orbit coupling, the layer's gap is 0.50 eV. The crystal's gap in HSE06 is zero.", "r²SCAN can give a metal moments that the real one lacks, so the layer's may be false, and so may the gap that it has with them.", "The remaining notes are on the crystal's structure and ground state.", "The crystal lies 24 meV per atom above another structure of this formula, a measured one (COD 1539310) in space group P6_3/mmc.", "The magnetic order is undecided, since the lowest states are too close to rank with confidence."]}, "run_times": {"this_property": ["r²SCAN+rVV10 single point, 9 runs (12 atoms, 768 k-points, spin-polarised): 48 s to 3.0 min each on 16 vCPUs, summing to 15 min.", "r²SCAN+rVV10 single point, 6 runs (3 atoms, 256 k-points, spin-polarised, cell with vacuum): 11 to 16 s each on 4 vCPUs (AMD EPYC), summing to 80 s.", "r²SCAN+rVV10 relaxation in a fixed cell, 6 runs (3 atoms, 256 k-points, spin-polarised, cell with vacuum, 4 steps): 17 to 19 s each on 4 vCPUs (AMD EPYC), summing to 1.8 min.", "r²SCAN+rVV10 relaxation in a fixed cell, 3 runs (3 atoms, 256 k-points, spin-polarised, cell with vacuum): from 5 s (4 steps) to 8 s (3 steps) on 16 vCPUs (AMD EPYC), summing to 20 s.", "r²SCAN+rVV10 single point with band energies, 3 runs (3 atoms, 256 k-points, spin-polarised, cell with vacuum): from 10 s to 21 s (both of those: bands at 138 k-points) on 16 vCPUs, summing to 41 s.", "r²SCAN+rVV10 single point with band energies, 2 runs (3 atoms, 256 k-points, bands at 51 k-points, spin-polarised, cell with vacuum): 19 to 23 s each on 4 vCPUs (AMD EPYC).", "HSE06 single point with band energies, 2 runs (3 atoms, 72 k-points, bands at 5 k-points, spin-polarised, cell with vacuum): 36 to 48 s each on 16 vCPUs (AMD EPYC).", "PBEsol+U single point, 6 runs (25 k-points, spin-polarised): from 5 s (3 atoms, cell with vacuum) to 23 s (12 atoms) on 4 vCPUs (AMD EPYC), summing to 74 s.", "HSE06 single point, 2 runs (3 atoms, 72 k-points, spin-polarised, cell with vacuum): 20 to 29 s each on 16 vCPUs (AMD EPYC).", "HSE06 single point with band energies (12 atoms, 128 k-points, bands at 5 k-points, spin-polarised): 6.6 min on 16 vCPUs (AMD EPYC).", "HSE06 single point with band energies (12 atoms, 128 k-points, bands at 5 k-points, spin-polarised): 6.0 min on 32 vCPUs (AMD EPYC).", "PBEsol+U search for the lowest filling of the orbitals (12 atoms, 25 k-points, spin-polarised, light settings): 43 s on 4 vCPUs (AMD EPYC).", "Together these used 10 vCPU-hours."]}}